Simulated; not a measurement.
{"formula": "AgAuS4", "space_group": "P2/c", "property": "lattice thermal conductivity", "of": {"temperature_K": 300}, "method": {"name": "the phonons' Boltzmann equation with three-phonon, four-phonon and isotope scattering, and wave-like tunnelling between branches, on forces from r²SCAN", "program": "The DFT code, phono3py 4.13 and FourPhonon 1.3, with our own scripts for the force constants", "known_error": "In our test of r²SCAN near 300 K on 44 crystals that are bonded in three dimensions, it lay typically 13% above single crystals' measured values and 50% above polycrystals', and one in ten was off by a factor of 2."}, "notes": ["Ag and Au are ordered here on sites with like surroundings, over which a real sample may mix them at random. The conductivity is the ordered model's. Scattering by disorder is left out, so the disordered alloy's may be several times lower, above all where it mixes unlike masses.", "The conductivity is a mean over directions, for the perfect lattice as it is at 0 K, whether or not that survives to this temperature.", "The force constants were fitted to the forces in 118 randomly displaced supercells, with Born charges found by perturbation theory with r²SCAN.", "The strongest bonds set the cubic forces' share, which says little of a loosely held atom.", "The carriers' medians are weighted by the heat that each mode carries, and that of the free path needn't be the product of the other two. These medians follow whichever modes still carry the heat, so more scattering can raise them.", "The carriers' speed along a direction is only its part that way, and the figures that name no direction are of the mean.", "Branches are counted from the lowest at each wavevector.", "The phonons' mesh has 735 wavevectors, and a listed mode's share of the heat is that of all its equivalent wavevectors together. The modes nearest Γ also stand for the longer waves that the mesh misses, so their shares, and those of the lowest frequencies, depend on the mesh. The four-phonon rates are sampled at random, so the lifetime and share of a mode that is scattered mostly that way can be far off.", "Tunnelling between branches is in the conductivity, and is left out of the shares of the heat and of the medians.", "An element's sites are numbered in the order in which the structure lists them.", "Wavevectors q are in the reciprocal axes of the conventional cell.", "The values leave out spin–orbit coupling.", "The remaining notes are on the crystal's structure and ground state.", "r²SCAN puts Cu's and Ag's filled d levels too high, so such a compound's gap is typically 0.6 to 1.1 eV too narrow, and can close."], "structure": {"cell": {"a": 8.051, "b": 4.242, "c": 8.661, "beta": 121.95}, "sites": [["Ag", "2e", 0, 0.0151, 0.25], ["Au", "2b", 0.5, 0.5, 0], ["S", "4g", 0.2184, 0.4264, 0.2014], ["S", "4g", 0.2973, 0.1612, 0.0512]], "relaxed_in": "r²SCAN", "starting_structure": "a calculated one from the Open Quantum Materials Database"}, "values": {"conductivity_W_per_m_K": 2.1, "conductivity_by_axis_W_per_m_K": {"a": 2.2, "b": 1.1, "c": 3.1}, "principal_conductivities_W_per_m_K": [1.1, 1.9, 3.1], "isotopically_pure_conductivity_W_per_m_K": 2.1, "conductivity_in_100_nm_grains_W_per_m_K": 1.3, "conductivity_by_axis_within_one_100_nm_grain_W_per_m_K": {"a": 1.4, "b": 0.64, "c": 2.1}, "frequency_below_which_heat_is_carried_in_100_nm_grains_cm-1": {"50%": 36, "90%": 127}, "percent_of_heat_by_the_lowest_three_branches_in_100_nm_grains": 64, "lattice_thermal_diffusivity_mm2_per_s": 1.2, "isochoric_heat_capacity_MJ_per_m3_K": 1.79, "heat_carriers": {"median_free_path_nm": 46, "median_speed_km_per_s": 1.7, "median_lifetime_ps": 25, "percent_of_heat_capacity_that_carries_half_the_heat": 0.57}, "heat_carriers_along_the_best_direction": {"median_speed_km_per_s": 1.5, "median_lifetime_ps": 18, "percent_of_heat_capacity_that_carries_half_the_heat": 0.55}, "heat_carriers_along_the_worst_direction": {"median_speed_km_per_s": 1.2, "median_lifetime_ps": 36, "percent_of_heat_capacity_that_carries_half_the_heat": 0.17}, "frequency_below_which_heat_is_carried_cm-1": {"50%": 29, "90%": 87}, "percent_of_heat_by_frequency_cm-1": {"0 to 20": 27, "20 to 40": 45, "40 to 60": 7, "60 to 80": 7, "80 to 100": 5, "100 to 120": 1, "120 to 140": 1, "140 to 160": 1, "over 160": 5}, "percent_of_heat_by_branch": {"1": 25, "2": 28, "3": 24, "4": 1, "5": 1, "6": 1, "7 to 36": 21}, "modes_that_carry_the_most_heat": [{"branch": 3, "at": "q = (0, 1/15, 0)", "equivalent_wavevectors": 2, "frequency_cm-1": 14, "speed_km_per_s": 2.6, "lifetime_ps": 140, "percent_of_heat": 3.5}, {"branch": 3, "at": "q = (0, 1/15, 1/7)", "equivalent_wavevectors": 4, "frequency_cm-1": 29, "speed_km_per_s": 3.4, "lifetime_ps": 36, "percent_of_heat": 3.0}, {"branch": 2, "at": "q = (0, 0, 1/7)", "equivalent_wavevectors": 2, "frequency_cm-1": 14, "speed_km_per_s": 2.2, "lifetime_ps": 140, "percent_of_heat": 2.9}, {"branch": 3, "at": "q = (1/7, 0, −1/7)", "equivalent_wavevectors": 2, "frequency_cm-1": 26, "speed_km_per_s": 3.8, "lifetime_ps": 41, "percent_of_heat": 2.6}, {"branch": 3, "at": "q = (1/7, 1/15, 0)", "equivalent_wavevectors": 4, "frequency_cm-1": 30, "speed_km_per_s": 3.3, "lifetime_ps": 32, "percent_of_heat": 2.5}, {"branch": 3, "at": "q = (0, 0, 1/7)", "equivalent_wavevectors": 2, "frequency_cm-1": 26, "speed_km_per_s": 3.8, "lifetime_ps": 38, "percent_of_heat": 2.4}, {"branch": 2, "at": "q = (1/7, 0, −1/7)", "equivalent_wavevectors": 2, "frequency_cm-1": 14, "speed_km_per_s": 2.1, "lifetime_ps": 120, "percent_of_heat": 2.4}, {"branch": 3, "at": "q = (1/7, 1/15, −1/7)", "equivalent_wavevectors": 4, "frequency_cm-1": 30, "speed_km_per_s": 3.4, "lifetime_ps": 27, "percent_of_heat": 2.3}], "heat_capacity_weighted_anharmonic_linewidth_percent_of_frequency": 2.9, "cubic_forces_at_classical_thermal_displacements_percent_of_harmonic": 18, "four_phonon_percent_of_heat_carrying_phonons_scattering": 16, "tunnelling_percent_of_conductivity": 6}, "ground_state": {"method": "r²SCAN", "program": "dft", "energy_above_hull_meV_per_atom": 14, "magnetic_order": "none"}, "notes_on_the_results": {"notes": ["The direction of the lowest principal value lies along b.", "The conductivity would be 20% higher without four-phonon scattering, and unchanged in the relaxation-time approximation.", "Our own correction for the longest sound waves, which phono3py's mesh samples poorly, gives 15% of the conductivity.", "The grains' walls are taken to scatter every phonon. The conductivity in grains includes 0.12 W/(m K) of tunnelling, which was calculated again with the walls' scattering added to the modes' widths. The values by axis within one grain include tunnelling.", "Tunnelling isn't calculated again for the mean values without four-phonon scattering and with one isotope of each element, but is held at 0.11 W/(m K).", "By the fitted force constants, the lowest optical mode at Γ is 48 cm⁻¹, moving the atoms mostly along b, with 97% of its kinetic energy on Ag; and the lowest mode of the waves that double the cell, at q = (1/2, 0, 0), is 35 cm⁻¹, with 44% of its kinetic energy on Au, 37% on Ag and 19% on S (12% on S1). Under 40 cm⁻¹ the fit can be off by tens of cm⁻¹, and can hide a weak instability. A mode can be low because its atoms are heavy, so these shares needn't show which atom is held most loosely.", "A separate calculation of its harmonic spectrum, by frozen waves, found no imaginary mode at its own wavevectors."]}, "run_times": {"this_property": ["Drawing of randomly displaced supercells: 2 s on 4 vCPUs (AMD EPYC).", "r²SCAN single point, 94 runs: from 8 s (48 atoms, 2×2×2 k-mesh) to 24 s (60 atoms, 2×2×2 k-mesh) on 16 vCPUs (AMD EPYC), summing to 21 min.", "r²SCAN single point, 28 runs (36 atoms): from 18 s to 23 s (both of those: 2×2×2 k-mesh) on 4 vCPUs (AMD EPYC), summing to 9.8 min.", "r²SCAN DFPT permittivity and Born charges with their ground state (12 atoms, 96 k-points, further k-points of its own for the field's response): 92 s on 16 vCPUs (AMD EPYC).", "phono3py and FourPhonon, phonon Boltzmann transport with three-phonon scattering and randomly sampled four-phonon processes, after a fit of force constants to given forces (12 atoms, 735 three-phonon q-points): 4.6 min on 16 vCPUs (AMD EPYC).", "Together these used 7.8 vCPU-hours."]}}